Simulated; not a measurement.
{"what": "The least recoil energy that knocks Nb off a surface, as in sputtering and in the ion step of plasma atomic layer etching", "surface": "bare Nb(100)", "kick": "It's given to the Nb atom, along the outward normal.", "series": "Other records change the material, its ending, the modifier, its coverage, the kicked atoms or the angle.", "method": "Born–Oppenheimer molecular dynamics in plane-wave PAW DFT, with r²SCAN in VASP, a cutoff of 400 eV and no dipole correction. It has a shifted 2×2 mesh, Gaussian smearing of 0.2 eV, whose free energy it follows, and the PAW file Nb_pv.", "search": "The kicked atoms are given one common velocity, and the rest start still, at 0 K. Velocity Verlet moves them on VASP's forces, with no thermostat and a time step that keeps each move under about 0.1 Å. As bonds stretch, the electrons are solved again from spin-polarised starts, and a lower state is taken. A trial near the threshold then goes back to about where that state became the lower. The energy that it still gains is added to the outward motion of the kicked atoms and their ligands. A trial ends once the leading atom has turned back, or has come clear, with whatever it carries, by 2.5 Å more than the covalent radii's sum and at least 4 Å, or by 0.8 Å less once it's over the whole slab and pulled by under 0.2 eV/Å. One that does neither in 1.6 ps or 700 steps, or that nears the slab's next image, counts as not leaving. One that is clear counts as leaving if it has energy to spare. That is its kinetic energy along the normal, less the binding that remains and the numerical drift of the total energy, of which a hot molecule, or one with atoms that weren't kicked, is charged only its rise's share. The binding comes from the slab and the fragment calculated apart, each neutral and as it stands. Kicks are tried until one that takes it off and one that doesn't lie within 6%. That assumes that a stronger kick never does less, which can fail where the atom runs into others or can take them with it. Where that seemed likely, a weaker kick was tried too.", "limits": "This is one site and one direction, and counts only the first flight. What leaves is taken to be neutral, and the electrons stay in their lowest state that was found. Their total spin is free to change, which a real flight may be too quick for, and would then cost more. There are no vibrations, which would spread the threshold, and no spin–orbit coupling, which would lower it for a heavy open-shell atom. It isn't the ion energy at which sputtering begins, since an ion passes on only part of its energy, and that has to be turned outwards.", "check_against_measurements": "Three thresholds in r²SCAN were checked against electron-beam damage. A threshold's largest part is the energy to free an atom, which was checked by 24 elements' cohesive energies, without zero-point or spin–orbit terms. In r²SCAN those are a mean of 0.36 eV (6%) off, and the differences between elements 0.51 eV (25%), of which 94% have the right sign. The three thresholds meet the marks that were set beforehand, but those differences miss theirs, of 20%, so a comparison between elemental solids is rough. Nb's own cohesive energy is 6.35 eV, 16.1% under the measured one (Kittel, 2005).", "slab": "Nb₅₆, over 87 Å². The slab was cut from the bulk crystal, with 7 atomic layers. The lowest 2 are held at the bulk's places. Its lattice is r²SCAN+rVV10's, from our DFT code. Its free atoms were relaxed in r²SCAN in VASP, to a largest force of 0.02 eV/Å. The relaxation was local, and in this one cell, so it can miss a reconstruction of the real face.", "threshold_in_r²SCAN": {"eV": 7.42, "between_eV": [7.299, 7.7], "found": "where the spare energy vanishes, by interpolation", "the_Nb_leaves_just_above_it_as": "Nb", "ratio_to_the_frozen_removal_energy": 1.07}, "the_kicked_atoms": {"about": "In r²SCAN, before the kick. Bonds are judged by distance, up to 1.25 times the covalent radii's sum, but none is counted between a compound's cations, and only one for an H on a non-metal. Bader's charges scatter by about 0.1 e between like atoms.", "kicked_mass_Da": 92.9, "depth_of_the_Nb_under_the_highest_atom_Å": 0.0, "bonds_to_the_rest_Å": {"Nb–Nb": [2.77, 2.77, 2.77, 2.77, 3.17, 3.29, 3.29, 3.29, 3.29]}, "Bader_charges_e": {"the_kicked_Nb": -0.1, "mean_of_the_atoms_that_hold_it": {"Nb": -0.03}}}, "frozen_removal_energy": {"about": "The energy to take the kicked atoms far away with every atom frozen, theirs and the slab's, as single points on the r²SCAN structure. The slab and the free atoms are each neutral, and each the lowest that a few starting spins led to. The other methods start from r²SCAN's electronic states, and only rVV10 has long-range dispersion. Nothing relaxes, so it's more than a desorption energy.", "eV": {"r²SCAN": 6.94, "r²SCAN+rVV10": 7.34, "PBEsol": 8.36, "RPBE": 6.83}, "the_methods": "agree that it costs energy", "spread_eV": 1.53, "spread_%_of_r²SCAN's": 22.1, "moments_in_r²SCAN_μB": {"free Nb": 5, "the slab that is left": 0.0}}, "trials_in_r²SCAN": [{"kick_eV": 7.299, "outcome": "Nb comes clear, but would fall back", "after_fs": 338, "steps_calculated": 74, "highest_rise_Å": 4.72, "kinetic_energy_along_the_normal_eV": 0.07, "binding_that_remains_eV": 0.18, "spare_eV": -0.15, "gained_by_changes_of_spin_state_eV": 0.02, "drift_of_the_total_energy_%_of_the_kick": 0.6}, {"kick_eV": 7.7, "outcome": "Nb leaves", "after_fs": 238, "steps_calculated": 59, "highest_rise_Å": 4.68, "kinetic_energy_along_the_normal_eV": 0.49, "binding_that_remains_eV": 0.17, "spare_eV": 0.36, "gained_by_changes_of_spin_state_eV": 0.03, "drift_of_the_total_energy_%_of_the_kick": -0.5}, {"kick_eV": 10.01, "outcome": "Nb leaves", "after_fs": 148, "steps_calculated": 55, "highest_rise_Å": 4.7, "kinetic_energy_along_the_normal_eV": 2.82, "binding_that_remains_eV": 0.17, "spare_eV": 2.72, "gained_by_changes_of_spin_state_eV": 0.03, "drift_of_the_total_energy_%_of_the_kick": -0.8}], "the_slowest_flight_that_left": {"about": "In r²SCAN, after the kick of 7.7 eV. The rise, the kinetic energy and the pull are along the normal, for the centre of mass of the kicked atoms with any ligands that hung on them, less any that have broken away. Their moment is that within the PAW spheres, which hold only part of it.", "columns": ["fs", "rise_Å", "kinetic_energy_eV", "the_cell's_potential_energy_eV", "pull_back_eV_per_Å", "moment_μB"], "rows": [[14.4, 0.57, 6.94, 0.75, 2.17, 1.61], [26.64, 1.01, 5.84, 1.79, 2.67, 2.42], [43.04, 1.55, 4.42, 3.09, 2.6, 2.86], [62.16, 2.08, 3.13, 4.3, 2.2, 3.1], [80.99, 2.52, 2.25, 5.21, 1.79, 3.24], [108.39, 3.05, 1.45, 6.09, 1.24, 3.32], [142.44, 3.57, 0.92, 6.46, 0.69, 3.36], [178.44, 4.03, 0.68, 6.54, 0.41, 3.4], [226.44, 4.56, 0.51, 6.92, 0.22, 3.42]], "hardest_pull_eV_per_Å": 2.69, "at_a_rise_of_Å": 1.37, "as_Nb_comes_clear": {"angle_from_the_normal_deg": 1, "kinetic_energy_of_its_sideways_motion_eV": 0.0, "kinetic_energy_of_the_slab_eV": 0.16, "largest_move_of_an_atom_of_the_slab_Å": 0.36}}, "least_energy_of_a_particle_that_could_give_the_kick": {"about": "By the kinematics of one elastic head-on collision, from the r²SCAN threshold. They hold only for one direct hit from behind the atom, as by an electron that has crossed a thin foil, and aren't thresholds for a plasma's ions.", "an_ion_eV": {"He": 46.8, "Ne": 12.6, "Ar": 8.82, "Kr": 7.44, "Xe": 7.64}, "an_electron_keV": 252.0}, "tests_of_the_method": {"The frozen removal energy in r²SCAN on a shifted 4×4 mesh": {"eV": 6.85, "difference_eV": -0.09, "difference_%": -1.3}}, "structure": {"about": "In Å, with atoms counted from 0.", "cell": [[9.317, 0.0, 0.0], [0.0, 9.317, 0.0], [0.0, 0.0, 23.9]], "symbols": ["Nb", "Nb", "Nb", "Nb", "Nb", "Nb", "Nb", "Nb", "Nb", "Nb", "Nb", "Nb", "Nb", "Nb", "Nb", "Nb", "Nb", "Nb", "Nb", "Nb", "Nb", "Nb", "Nb", "Nb", "Nb", "Nb", "Nb", "Nb", "Nb", "Nb", "Nb", "Nb", "Nb", "Nb", "Nb", "Nb", "Nb", "Nb", "Nb", "Nb", "Nb", "Nb", "Nb", "Nb", "Nb", "Nb", "Nb", "Nb", "Nb", "Nb", "Nb", "Nb", "Nb", "Nb", "Nb", "Nb"], "positions": [[0.0, 2.329, 2.0], [2.329, 4.658, 2.0], [0.0, 6.988, 2.0], [2.329, 0.0, 2.0], [4.658, 2.329, 2.0], [6.988, 4.658, 2.0], [4.658, 6.988, 2.0], [6.988, 0.0, 2.0], [0.0, 0.0, 3.647], [2.329, 2.329, 3.647], [0.0, 4.658, 3.647], [2.329, 6.988, 3.647], [4.658, 0.0, 3.647], [6.988, 2.329, 3.647], [4.658, 4.658, 3.647], [6.988, 6.988, 3.647], [0.0, 6.988, 5.289], [2.329, 0.0, 5.289], [0.0, 2.329, 5.289], [2.329, 4.658, 5.289], [4.658, 6.988, 5.289], [6.988, 0.0, 5.289], [4.658, 2.329, 5.289], [6.988, 4.658, 5.289], [0.0, 4.658, 6.98], [2.329, 6.988, 6.98], [0.0, 0.0, 6.98], [2.329, 2.329, 6.98], [4.658, 4.658, 6.98], [6.988, 6.988, 6.98], [4.658, 0.0, 6.98], [6.988, 2.329, 6.98], [0.0, 2.329, 8.685], [2.329, 4.658, 8.685], [0.0, 6.988, 8.685], [2.329, 0.0, 8.685], [4.658, 2.329, 8.685], [6.988, 4.658, 8.685], [4.658, 6.988, 8.685], [6.988, 0.0, 8.685], [0.0, 0.0, 10.345], [2.329, 2.329, 10.345], [0.0, 4.658, 10.345], [2.329, 6.988, 10.345], [4.659, 0.0, 10.345], [6.988, 2.329, 10.345], [4.658, 4.658, 10.345], [6.988, 6.988, 10.345], [0.0, 6.988, 11.852], [2.329, 0.0, 11.852], [0.0, 2.329, 11.852], [2.329, 4.658, 11.852], [4.659, 6.988, 11.852], [6.988, 0.0, 11.852], [4.659, 2.329, 11.852], [6.988, 4.658, 11.852]], "held_atoms": [0, 1, 2, 3, 4, 5, 6, 7, 8, 9, 10, 11, 12, 13, 14, 15], "kicked_atoms": [48], "direction_of_the_kick": [0, 0, 1], "moves_of_over_0.2_Å_by_the_end_of_the_trial_at_7.7_eV": {"Nb 48": [0.02, 0.01, 4.68], "Nb 49": [0.16, 0.16, 0.11], "Nb 51": [0.16, -0.17, 0.1], "Nb 53": [-0.17, 0.16, 0.11], "Nb 54": [0.0, 0.0, 0.36], "Nb 55": [-0.16, -0.16, 0.11]}}, "run_times": ["r²SCAN relaxation in VASP (56 atoms): 2,758 s on 32 vCPUs (AMD EPYC).", "single point in VASP (r²SCAN), 7 runs (55 to 56 atoms): 292 to 6,231 s each on 32 vCPUs (AMD EPYC).", "single points of a free atom or molecule in VASP, in several spin states (r²SCAN) (1 atoms): 777 s on 16 vCPUs (Intel Xeon).", "a leg of a r²SCAN trajectory in VASP, 17 runs (56 atoms): 4,559 to 10,390 s each on 32 vCPUs (AMD EPYC, Intel Xeon).", "single points in VASP (r²SCAN, r²SCAN+rVV10, PBEsol, RPBE), 2 runs (55 to 56 atoms): 478 to 568 s each on 32 vCPUs (AMD EPYC).", "single points of a free atom or molecule in VASP, in several spin states (r²SCAN, r²SCAN+rVV10, PBEsol, RPBE) (1 atoms): 413 s on 16 vCPUs (AMD EPYC).", "r²SCAN single point in VASP, with Bader's charges by critic2 (56 atoms): 480 s on 32 vCPUs (Intel Xeon)."]}